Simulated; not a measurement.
{"formula": "Y4C7", "space_group": "P2_1/c", "property": "doping limits", "method": {"name": "r²SCAN supercells of the charged native defects, at one k-point, corrected for their size, and set against HSE06's band edges", "program": "VASP 6.6.1, with our DFT code for the band edges and the permittivity, and pydefect 0.10.1 for the correction", "known_error": "Where two crystals' limits differed by 0.75 eV or more, the one with the lower value had reached the higher measured carrier density in 26 of 26 p-type pairs, mostly against three oxides, and 36 of 47 n-type ones, and in wide gaps the limits can be too hopeful by 0.7 eV or more."}, "notes": ["A limit is the Fermi level at which the first of these native defects costs nothing, and says nothing of whether a dopant dissolves or is shallow.", "The remaining notes are on the crystal's structure and ground state.", "In an intermetallic compound, boride, carbide or silicide of a transition metal, the gap in r²SCAN can be too wide as well as too narrow."], "values": {"host_band_gap_eV": 1.18, "p_type_limit_above_valence_band_eV": 0.44, "n_type_limit_below_conduction_band_eV": -0.54, "growth_for_these_limits": "the best for each doping"}, "structure": {"cell": {"a": 3.708, "b": 12.607, "c": 13.778, "beta": 98.74}, "sites": [["Y", "4e", 0.1247, 0.0392, 0.3817], ["Y", "4e", 0.1326, 0.1959, 0.7896], ["Y", "4e", 0.2642, 0.7373, 0.4924], ["Y", "4e", 0.3008, 0.015, 0.1077], ["C", "4e", 0.1674, 0.6405, 0.3243], ["C", "4e", 0.2084, 0.1169, 0.95], ["C", "4e", 0.2456, 0.1101, 0.5484], ["C", "4e", 0.3033, 0.6515, 0.243], ["C", "4e", 0.3749, 0.671, 0.1521], ["C", "4e", 0.4099, 0.5837, 0.7714], ["C", "4e", 0.4147, 0.1043, 0.6396]], "relaxed_in": "r²SCAN", "starting_structure": "a calculated one from the Materials Project"}, "ground_state": {"method": "r²SCAN", "program": "our DFT code", "energy_above_hull_meV_per_atom": 0, "magnetic_order": "none"}, "notes_on_the_results": {"notes": ["The limits are from vacancies of Y and C; the vacancy of a whole C₃ group; interstitial Y and C; the antisites Y on C and C on Y. Of the sites of Y and C, only three each were calculated. Net charges are in brackets, with any spin. The elements' usual charges are no guide here, so each is taken with its electrons paired at growing charges of both signs, up to one that is too great for it, and beyond 4 only as far as its ions' full charges lead. One that involves only Y keeps its usual charge, though. Unpaired electrons are tried where one of those states has a level for them. A listed state needn't be the defect's stable one anywhere in the gap, and at a high charge may include carriers that the host traps beside it. A defect that rebuilds its bonds in a way that wasn't calculated may cost less, which would make a limit too hopeful. No group was calculated as an interstitial. The supercell has 132 atoms, and its images lie 11.1 Å apart. There, at one mean-value k-point, away from Γ, VASP relaxed 122 defect structures with PBEsol, and then, with r²SCAN, each defect's best at each charge that it held. A relaxation stops, often at its first step in the second functional, once it is predicted to gain under 4 meV more in the first or 8 meV in the second, and that gain is counted. One that runs out of steps may have up to 50 meV left. The size correction (after Kumagai and Oba) uses a static permittivity of 27 to 36 by axis.", "Aligned by the mean electrostatic potential, HSE06's valence-band top lies 0.28 eV below r²SCAN's, and its conduction-band bottom 0.06 eV above r²SCAN's, whose gap is 0.85 eV with the supercell's settings. The chemical potentials are bounded by the crystal's competing phases, calculated in our DFT code with r²SCAN at 0 K. Any lower form of its own formula is ignored.", "p-type limit: 0.44 eV, counted from the valence-band top into the gap. With the Fermi level there, the C vacancy (2+) and interstitial C (2+) cost nothing. This is in the growth that favours p-type doping most, with chemical potentials, counted from the elements at 0 K, of −1.15 eV for Y and −0.05 eV for C.", "In that growth, with the Fermi level at the valence-band top, the formation energies, in the order in which the donors would pin it, are −0.89 eV for the C vacancy (2+), −0.89 eV for interstitial C (2+), −1.22 eV for the C vacancy (3+, spin 1/2), −0.80 eV for the C vacancy (4+), −0.22 eV for the C₃ vacancy (3+, spin 1/2), 0.20 eV for interstitial C (4+), 0.07 eV for interstitial C (+, spin 1/2), 0.39 eV for the C₃ vacancy (4+), 0.20 eV for the C₃ vacancy (2+), 0.68 eV for interstitial C (3+, spin 1/2), 1.55 eV for Y on C (6+, spin 1/2), 1.51 eV for Y on C (5+), 1.83 eV for interstitial Y (3+), 3.48 eV for Y on C (4+, spin 1/2), 0.95 eV for the C₃ vacancy (+, spin 1/2), 3.75 eV for Y on C (3+), 4.63 eV for Y on C (2+, spin 1/2), 2.34 eV for C on Y (+) and 5.60 eV for Y on C (+). Where a defect costs more at a greater charge, by these energies it never takes that charge with the Fermi level in the gap. Around the C vacancy (2+), its 6 nearest Y (at first 2.40 to 2.67 Å away) move about 0.15 Å outwards.", "n-type limit: −0.54 eV, counted from the conduction-band bottom into the gap, and so inside the band. Only with the Fermi level there would the C vacancy (2−) and interstitial C (2−) cost nothing. This is in the growth that favours n-type doping most, with chemical potentials, counted from the elements at 0 K, of −0.84 eV for Y and −0.23 eV for C.", "In that growth, with the Fermi level at the conduction-band bottom, the formation energies, in the order in which the acceptors would pin it, are 1.08 eV for the C vacancy (2−), 1.08 eV for interstitial C (2−), 1.03 eV for the C vacancy (−, spin 1/2), 3.12 eV for the Y vacancy (3−), 1.07 eV for interstitial C (−, spin 1/2), 4.79 eV for interstitial C (4−), 4.53 eV for interstitial C (3−, spin 1/2), 5.83 eV for C on Y (3−), 4.16 eV for C on Y (−) and 4.96 eV for Y on C (−). Where a defect costs more at a greater charge, by these energies it never takes that charge with the Fermi level in the gap. Around the C vacancy (2−), its nearest C (at first 1.32 Å away) moves about 0.4 Å inwards.", "The C₃ vacancy (6+), the C₃ vacancy (5+), Y on C (7+), C on Y (3+) and C on Y (2+) are left out, since each doesn't hold that charge here, and takes electrons from the valence band or from distant atoms. The C vacancy (4−), the C vacancy (3−), the C₃ vacancy (2−), the C₃ vacancy (−), Y on C (3−), Y on C (2−), C on Y (5−), C on Y (2−) and C on Y (4−) are left out, since each doesn't hold that charge here, and gives electrons to the conduction band or to distant atoms. Whether a defect holds a charge was tested only in PBEsol or r²SCAN, so a state that is left out might be held with the Fermi level between r²SCAN's band edge and HSE06's. The n-type limit lies beyond r²SCAN's own band edge, so such a state could pin the Fermi level sooner. A hole or an electron in a wide orbital that is made of a band's own states is taken to move with that band's edge from r²SCAN to HSE06. The formation energies above include that change, which is 0.55 eV for the C₃ vacancy (4+), 0.06 eV for interstitial C (+, spin 1/2), 0.12 eV for Y on C (+), 0.06 eV for Y on C (2+, spin 1/2), 0.24 eV for interstitial C (2−), 0.12 eV for interstitial C (4−), 0.18 eV for interstitial C (−, spin 1/2) and 0.06 eV for interstitial C (3−, spin 1/2)."]}, "run_times": {"this_property": ["Our DFT code, r²SCAN single point (44 atoms, 16 k-points): 45 s on 4 vCPUs (Intel Xeon Platinum 8259CL).", "Our DFT code, HSE06 single point with band energies (44 atoms, 28 k-points, bands at 6 k-points): 8.2 min on 32 vCPUs (AMD EPYC).", "Our DFT code, r²SCAN single point with band energies (44 atoms, 32 k-points, bands at 4 k-points): 17 s on 16 vCPUs (AMD EPYC).", "Our DFT code, r²SCAN DFPT Γ-point phonons, permittivity and Born charges with their ground state (44 atoms, 40 k-points, further k-points of its own for the field's response): 7.5 min on 16 vCPUs (AMD EPYC).", "pydefect, finite-size charge corrections, 162 runs: 2 to 4 s each on 4 vCPUs, summing to 7.9 min.", "Its runs, timed or not, include those on the perfect crystal, and any on an element, but not those behind its hull of competing phases."]}}